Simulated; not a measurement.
{"formula": "Y6SbP4", "space_group": "Cmcm", "property": "Bader charges", "method": {"name": "r²SCAN, with Bader's analysis of the density", "program": "our DFT code", "known_error": "In our tests on over 100 crystals, our DFT code's and VASP's mean charges of an element differed by 0.01 e in the median, and by about 0.3 e at most, in perchlorates, where our DFT code's match a calculation with all the electrons."}, "notes": ["Sites are numbered by element in the order of the structure's list, and are given only where an element's atoms differ by 0.05 e or more.", "A Bader charge is not an oxidation state: in a salt it's usually smaller, and in an alloy it also counts how the atoms share the space.", "Our own script averages the atoms' charges, and gives any maximum of the density on a bond between two like atoms of a non-metal or metalloid to those atoms.", "Electrons between the atoms, as in an electride, count as an atom's unless the density has a maximum there.", "The values leave out spin–orbit coupling."], "caution": "The crystal's structure or ground state is in some doubt; see the notes after the results.", "structure": {"cell": {"a": 4.064, "b": 13.244, "c": 20.356}, "sites": [["Y", "4a", 0, 0, 0], ["Y", "4c", 0, 0.1657, 0.25], ["Y", "8f", 0, 0.2723, 0.581], ["Y", "8f", 0, 0.4613, 0.1588], ["Sb", "4c", 0, 0.8381, 0.25], ["P", "8f", 0, 0.0936, 0.1248], ["P", "8f", 0, 0.3629, 0.0421]], "relaxed_in": "r²SCAN", "starting_structure": "a calculated one from the Alexandria database"}, "values": {"mean_charges_e": {"Y": 1.67, "Sb": -1.96, "P": -2.02}, "charges_of_unlike_sites_e": {"Y1": 1.8, "Y2": 1.55, "Y3": 1.79, "Y4": 1.56, "P1": -2.04, "P2": -1.99}, "mean_basin_volumes_Å3": {"Y": 17.2, "Sb": 45.0, "P": 31.4}}, "ground_state": {"method": "r²SCAN", "program": "our DFT code", "energy_above_hull_meV_per_atom": 0, "magnetic_order": "antiferromagnetic"}, "notes_on_the_results": {"notes": ["The remaining notes are on the crystal's structure and ground state.", "DFT often gives a metal weak moments that the real one lacks, so this one's may not be real."]}, "run_times": {"this_property": ["Our DFT code, r²SCAN single point with Bader charges, 2 runs (44 atoms, 80 k-points, spin-polarised): 2.7 to 3.1 min each on 16 vCPUs (AMD EPYC)."]}}